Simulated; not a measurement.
{"formula": "MnV(PO4)2(OH)2", "space_group": "P-1", "property": "magnetic ground state among collinear orders", "method": {"name": "r²SCAN+U (U = 1.7 eV on Mn and 1 eV on V)", "program": "dft", "known_error": "On oxides and halides with a U in our tests, it told rightly whether a magnet has a net moment or is an antiferromagnet in 158 of 184, missed measured ordered moments by 0.3 μB on average, and gave an order to 10 of 11 that really have none. Its competing phases and elements may have used any of our builds. Put on one zero, their energies agreed within 0.13 meV per atom in nine of ten, but about one magnetic run in fifty ended in another state."}, "notes": ["The moments are spins alone, and a site's is that within a sphere whose radius is about 0.4 of its atom's shortest bond.", "In our tests on oxides, the gap in r²SCAN with a U missed measured ones by 0.5 eV on average, and was about as often too wide as too narrow."], "caution": "Some of these results are doubtful; see the notes after them.", "structure": {"cell": {"a": 5.112, "b": 5.168, "c": 7.116, "alpha": 106.02, "beta": 107.83, "gamma": 100.69}, "sites": [["Mn", "1a", 0, 0, 0], ["V", "1b", 0, 0, 0.5], ["H", "2i", 0.3291, 0.9599, 0.3066], ["P", "2i", 0.3259, 0.6724, 0.7696], ["O", "2i", 0.1082, 0.6863, 0.8766], ["O", "2i", 0.1231, 0.9435, 0.2635], ["O", "2i", 0.2538, 0.3642, 0.6259], ["O", "2i", 0.3093, 0.8602, 0.6334], ["O", "2i", 0.3671, 0.2386, 0.0673]], "relaxed_in": "r²SCAN+U (U = 1.7 eV on Mn and 1 eV on V)", "starting_structure": "a calculated one from the Materials Project"}, "values": {"magnetic_order": "ferromagnetic", "kind_of_order_is_decided_in_this_method": true, "net_moment_μB_per_formula_unit": 4.0, "magnetisation_T": 0.28, "site_moments_μB": {"Mn": 2.63, "V": 0.81}, "list_of_orders": [{"order": "parallel spins", "energy_meV_per_magnetic_atom": 0}, {"order": "spins opposed in none of the Mn–V pairs at 3.56 Å, all of the Mn–Mn pairs at 5.11 Å and all at 5.17 Å", "energy_meV_per_magnetic_atom": 1.4}, {"order": "spins opposed in none of the Mn–V pairs at 3.56 Å, all of the Mn–Mn pairs at 5.11 Å and none at 5.17 Å", "energy_meV_per_magnetic_atom": 1.4}, {"order": "spins opposed in all of the Mn–V pairs at 3.56 Å, none of the Mn–Mn pairs at 5.11 Å and all at 5.17 Å", "energy_meV_per_magnetic_atom": 18.9}, {"order": "Mn opposed to V (spins opposed in all of the Mn–V pairs at 3.56 Å, none of the Mn–Mn pairs at 5.11 Å and none at 5.17 Å)", "energy_meV_per_magnetic_atom": 21}]}, "ground_state": {"method": "r²SCAN+U", "program": "dft", "energy_above_hull_meV_per_atom": 46}, "notes_on_the_results": {"notes": ["By their coarse meshes of k-points, the list's energies can be several meV off.", "This is the lowest state found from 15 collinear starts. The list's distances and energies, per Mn or V atom, are from rougher runs with fewer k-points, on the structure relaxed from parallel spins. With the full k-points, and relaxed only where that promised a gain, the best other state lies 1.4 meV per Mn or V atom higher. The list leaves out further states, from +1.8 up.", "The electrons with a U may settle in several states, and this is the lowest that a search found in this cell."]}}